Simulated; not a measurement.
{"title": "SiH₄(g) + H* → SiH₃* + H₂(g), at a surface Si atom on H-covered Si(001)-2×1, with one Ge atom just under the site", "sort": "exchange with a surface group", "process": "epitaxy on Si from the vapour, or its doping, pretreatment or contamination", "equation": "SiH₄(g) + H* → SiH₃* + H₂(g)", "surface": "H-covered Si(001)-2×1, with one Ge atom just under the site: rows of dimers, eight to a cell. Each dangling bond bears H. The site is a surface Si atom. In the equation, * marks a group on the surface.", "molecules": ["silane"], "series": [{"series": "exchange with a surface group, as a guest atom changes (reaction: SiH₄(g) + H* → SiH₃* + H₂(g); crystal: Si; face: (001)-2×1; cover of the other sites: H; at a surface Si atom)", "what_changes": "a guest atom", "here": "with one Ge atom just under the site"}, {"series": "exchange with a surface group, as the reaction changes (crystal: Si; face: (001)-2×1; cover of the other sites: H; a guest atom: with one Ge atom just under the site; at a surface Si atom)", "what_changes": "the reaction", "here": "SiH₄(g) + H* → SiH₃* + H₂(g)"}], "method": {"slab": "The slab has 7 atomic layers, and was built at the bulk's r²SCAN+rVV10 lattice constants. Its lowest two layers are held, as is the underside's ending of H. The top's reconstruction and cover were chosen, and weren't tested against others. For this record DFT relaxed all but the 64 held atoms of the slab's 160 (GeSi₁₁₁H₄₈), in a periodic cell of 15.37 by 15.37 Å at 90° (2.36 nm²) that is 30 Å high.", "dft": "Plane-wave PAW DFT in our DFT code, with a cutoff of 510 eV (around which the plane waves fade out), the single k-point (0.25, 0.25), Gaussian smearing of 0.02 eV and a dipole correction. Each gas is one molecule in a box, at the same cutoff. Structures were converged on r²SCAN+rVV10's own forces, to 0.03 eV/Å unless a doubt says otherwise, by our optimiser, in which a learned potential only chooses the next point. Each energy is then a single point with a search for lower electronic states, magnetic ones included. The values in HSE06-D3(BJ), rev-vdW-DF2, RPBE and ωB97M-V are such single points on r²SCAN+rVV10's structures, and not those methods' own minima or saddles. RPBE has no dispersion term, so can put a state that dispersion binds, as it does a large adsorbed molecule, far too high.", "search": "Paths were searched with the potential PET-MAD (PET-MAD-S 1.6, learned from r²SCAN without spin), with D3(BJ) added. From 2 choices of reacting atoms it relaxed 112 poses with the bonds half made, tried to climb from 22 of them to saddles, and drove the bonds from 10 other starts, and found 14 paths, repeats included. The choices were of these sorts: the two bonds swap partners; the molecule's Si atom gives one of its own H atoms to the leaving group, and takes the surface's. 5 of the lowest paths were then tried in DFT. The record gives one that runs downhill from the gas if there is one, and otherwise the lowest, preferring those without side reactions. Each saddle has a negative curvature in DFT, and was followed down on both sides. A lower path, or another reaction altogether, may exist. Any barrier between the gas and the path's start wasn't searched for in DFT.", "clusters": "A value “on a cluster” is the slab's in ωB97M-V, plus the named method's less ωB97M-V's on H14GeSi4, which is cut from each structure around the reacting atoms, with H on its 8 cut bonds. A gas is its own cluster. Those runs are our DFT code's, all-electron and scalar-relativistic, with the functionals in x2c-TZVPPall with added diffuse functions, and with no counterpoise correction. CCSD(T) is on restricted Hartree–Fock orbitals, with a frozen core and frozen natural orbitals, in x2c-TZVPPall, and MP2 adds the step to x2c-QZVPPall with diffuse functions, without extrapolating. Whatever the cluster leaves out, such as most of a molecule's binding by dispersion, stays the hybrid's. As a test of the cut, the change from r²SCAN+rVV10 to ωB97M-V in the barrier differs by 0.01 eV between cluster and slab, or 1% of that value.", "zero_point_terms": "They are harmonic, from the vibrations of 11 atoms at and around the reacting bonds, with all the others held. Each is for r²SCAN+rVV10's own states, and needn't suit a method whose value is between others.", "warnings": "The optimiser's points go through the program's interface for dynamics, which can warn of a trajectory's energy whenever the search jumps to an unrelated structure. A real change of electronic state at a given structure shows against its single point, and is then listed as a doubt."}, "known_errors": ["This sort of step hasn't been checked against measurements. Where 17 of our saddles' energies from the gas were set against experiments, mostly for small molecules on silicon and metals, r²SCAN+rVV10 was off by 0.38 eV on average (70% of their mean size), and too low in 16. On the same structures the error was 0.30 eV (55%) in rev-vdW-DF2, 0.28 eV (51%) in RPBE.", "In 94 random steps of this kind, a second search with two to four times the tries found a path more than 0.1 eV lower, or one with no barrier, in 6, where barriers averaged 1.0 eV. Six slower ones hadn't ended, and neither search can find a mechanism that wasn't among its routes.", "On our structures, mostly of non-metals, VASP's single points repeated 133 of r²SCAN+rVV10's barriers to 0.008 eV on average (1% of their mean size), and 159 reaction energies to 0.012 eV (1%). A finer k-mesh moved such values by under 0.01 eV on average (under 1%), and by 0.17 eV at most.", "Energies are electronic ones, extrapolated to no smearing, with no zero-point, thermal or entropy terms and no spin–orbit coupling. They hold for this slab and coverage, and the slab's size wasn't varied for this case."], "doubts": ["Some of these results are doubtful; see the notes after them."], "reacting_bonds": {"site_and_mechanism": "the molecule's Si atom gives one of its own H atoms to the leaving group, and takes the surface's", "bonds_to_form": ["Si161–Si11", "Si161–H159", "H163–H162"], "bonds_to_break": ["Si161–H162", "Si161–H163", "Si11–H159"]}, "outcome": "One saddle was found on the path.", "values": [{"quantity": "barrier", "definition": "The energy of the saddle less that of the adsorbed complex. The path itself starts 0.05 eV above the latter, and no barrier between those two was calculated.", "eV": {"r²SCAN+rVV10": 2.39, "CCSD(T) on a cluster": 2.63, "HSE06-D3(BJ)": 2.46, "rev-vdW-DF2": 2.29, "RPBE": 2.2, "ωB97M-V": 2.57}, "agreement": "The slab's 4 methods with dispersion span 0.28 eV, or 12% of r²SCAN+rVV10's value.", "zero_point_term_to_add_eV": {"r²SCAN+rVV10": -0.13}}, {"quantity": "saddle's energy from the gas", "definition": "The energy of the saddle less that of the reactants apart. It's negative where the saddle lies below the gas's level.", "eV": {"r²SCAN+rVV10": 2.2, "CCSD(T) on a cluster": 2.36, "HSE06-D3(BJ)": 2.16, "rev-vdW-DF2": 2.09, "RPBE": 2.38, "ωB97M-V": 2.3}, "agreement": "The slab's 4 methods with dispersion agree on the sign, and span 0.21 eV, or 10% of r²SCAN+rVV10's value. RPBE, without dispersion, has the same sign as r²SCAN+rVV10.", "zero_point_term_to_add_eV": {"r²SCAN+rVV10": -0.09}}, {"quantity": "reverse barrier", "definition": "The energy of the saddle less that of the path's end.", "eV": {"r²SCAN+rVV10": 2.39, "CCSD(T) on a cluster": 2.54, "HSE06-D3(BJ)": 2.48, "rev-vdW-DF2": 2.33, "RPBE": 2.32, "ωB97M-V": 2.43}, "agreement": "The slab's 4 methods with dispersion span 0.15 eV, or 6% of r²SCAN+rVV10's value.", "zero_point_term_to_add_eV": {"r²SCAN+rVV10": -0.03}}, {"quantity": "largest rise", "definition": "Each method's own largest rise from one state to a later one, between the reactants and the products, among the states that it calculated. In r²SCAN+rVV10 it's from the adsorbed complex to the saddle.", "eV": {"r²SCAN+rVV10": 2.39, "CCSD(T) on a cluster": 2.63, "HSE06-D3(BJ)": 2.46, "rev-vdW-DF2": 2.29, "RPBE": 2.38, "ωB97M-V": 2.57}, "agreement": "The slab's 4 methods with dispersion span 0.28 eV, or 12% of r²SCAN+rVV10's value.", "zero_point_term_to_add_eV": {"r²SCAN+rVV10": -0.13}}, {"quantity": "adsorption energy", "definition": "The energy of the adsorbed complex less that of the reactants apart. It's negative where the gas binds, before it reacts. Only places near the reacting sites were searched.", "eV": {"r²SCAN+rVV10": -0.19, "CCSD(T) on a cluster": -0.27, "HSE06-D3(BJ)": -0.3, "rev-vdW-DF2": -0.2, "RPBE": 0.18, "ωB97M-V": -0.27}, "agreement": "The slab's 4 methods with dispersion agree on the sign, and span 0.11 eV, or 58% of r²SCAN+rVV10's value. RPBE, without dispersion, has the opposite sign to r²SCAN+rVV10.", "zero_point_term_to_add_eV": {"r²SCAN+rVV10": 0.04}}, {"quantity": "reaction energy", "definition": "The energy of the products apart less that of the reactants apart. It's negative where the step releases energy. The surface after was relaxed from this path's end, and may not be in its lowest form.", "eV": {"r²SCAN+rVV10": -0.17, "CCSD(T) on a cluster": -0.14, "HSE06-D3(BJ)": -0.28, "rev-vdW-DF2": -0.21, "RPBE": 0.01, "ωB97M-V": -0.09}, "agreement": "The slab's 4 methods with dispersion agree on the sign, and span 0.19 eV, or 112% of r²SCAN+rVV10's value.", "zero_point_term_to_add_eV": {"r²SCAN+rVV10": -0.1}}, {"quantity": "reaction energy before anything leaves", "definition": "The energy of the path's end less that of the reactants apart.", "eV": {"r²SCAN+rVV10": -0.19, "CCSD(T) on a cluster": -0.18, "HSE06-D3(BJ)": -0.32, "rev-vdW-DF2": -0.24, "RPBE": 0.06, "ωB97M-V": -0.13}, "agreement": "The slab's 4 methods with dispersion agree on the sign, and span 0.19 eV, or 100% of r²SCAN+rVV10's value. RPBE, without dispersion, has the opposite sign to r²SCAN+rVV10.", "zero_point_term_to_add_eV": {"r²SCAN+rVV10": -0.06}}, {"quantity": "desorption energy of what leaves", "definition": "The energy of the products apart less that of the path's end. It includes the surface's relaxation afterwards, and no barrier to it was searched for.", "eV": {"r²SCAN+rVV10": 0.02, "CCSD(T) on a cluster": 0.04, "HSE06-D3(BJ)": 0.05, "rev-vdW-DF2": 0.03, "RPBE": -0.05, "ωB97M-V": 0.04}, "agreement": "The slab's 4 methods with dispersion agree on the sign, and span 0.03 eV.", "zero_point_term_to_add_eV": {"r²SCAN+rVV10": -0.05}}], "rate_constants": {"about": "log₁₀ of rates in s⁻¹ over one saddle at one site, by harmonic transition-state theory. Each takes its method's energies, and r²SCAN+rVV10's quantum vibrations of the atoms that the zero-point terms cover, with those under 50 cm⁻¹ raised to that. The spread is that of the methods with dispersion. It isn't the whole error, since tunnelling, other paths, anharmonic motion and the other atoms' entropy are left out. None is given where a barrier is too low for the theory, or from a molecule that the method binds by under 3kT. They haven't been checked against measurements, and aren't rates of growth or etching.", "tables": [{"of": "From the gas over the saddle. It's for a free site and an ideal gas at 1 Torr, and holds while adsorbed molecules mostly desorb again. None is given where they would mostly fill the site.", "rates": [{"celsius": 400, "log10_per_second": {"r²SCAN+rVV10": -11.1, "CCSD(T) on a cluster": -12.3, "HSE06-D3(BJ)": -10.8, "rev-vdW-DF2": -10.2, "RPBE": -12.4, "ωB97M-V": -11.8}, "spread_in_decades": 2.1}, {"celsius": 600, "log10_per_second": {"r²SCAN+rVV10": -7.2, "CCSD(T) on a cluster": -8.1, "HSE06-D3(BJ)": -6.9, "rev-vdW-DF2": -6.5, "RPBE": -8.2, "ωB97M-V": -7.7}, "spread_in_decades": 1.6}, {"celsius": 800, "log10_per_second": {"r²SCAN+rVV10": -4.7, "CCSD(T) on a cluster": -5.4, "HSE06-D3(BJ)": -4.5, "rev-vdW-DF2": -4.1, "RPBE": -5.5, "ωB97M-V": -5.1}, "spread_in_decades": 1.3}, {"celsius": 1000, "log10_per_second": {"r²SCAN+rVV10": -2.9, "CCSD(T) on a cluster": -3.6, "HSE06-D3(BJ)": -2.8, "rev-vdW-DF2": -2.5, "RPBE": -3.6, "ωB97M-V": -3.3}, "spread_in_decades": 1.1}]}, {"of": "From the adsorbed complex over the saddle. The molecule can desorb instead, so this doesn't rank gases by how readily they react.", "rates": [{"celsius": 400, "log10_per_second": {"r²SCAN+rVV10": null, "CCSD(T) on a cluster": -5.2, "HSE06-D3(BJ)": -3.9, "rev-vdW-DF2": null, "RPBE": null, "ωB97M-V": -4.7}}, {"celsius": 600, "log10_per_second": {"r²SCAN+rVV10": null, "CCSD(T) on a cluster": -0.8, "HSE06-D3(BJ)": 0.2, "rev-vdW-DF2": null, "RPBE": null, "ωB97M-V": -0.4}}]}]}, "states": {"about": "All of these are r²SCAN+rVV10's, unless a key names another method. An atom's number is its place in the cell, and a bonded neighbour is any atom within about 1.3 times the sum of the covalent radii, which at a saddle can be a mere contact. Energies count from the surface before the step, with any arriving gas far away. An imaginary wavenumber is from DFT's curvature along a direction that the optimiser's model gave, so its size is a lower limit. Stiff vibrations are the harmonic ones above 1300 cm⁻¹, of the atoms around the reacting bonds alone. Bader's charges are left out where their basins were doubtful, and on a slab with covalent bonds between like atoms, where their signs can mislead. Löwdin's are on another scale, and are too positive by the electrons that their orbitals miss, as their mean shows. A slab's gap and edges are those of the whole thin slab at its k-points, surface states and underside included, so they aren't the material's own. Those points omit Γ, so they can overstate even the slab's gap, and serve only to compare states. Where a molecule has no bound empty level, its LUMO is a state of its box. The dipole is the whole cell's, and is positive where its positive end is on top.", "in_order": [{"state": "the surface before the step", "is": "a minimum", "lengths_Å": {"Si11–H159": 1.49}, "stiff_vibrations_per_cm": [2155, 2162], "bonded_neighbours_Å": {"Si11": "H159 1.49, Si27 2.35, Si12 2.41, Ge23 2.39", "H159": "Si11 1.49"}, "loewdin_charges_e": {"Si11": 0.18, "H159": -0.04, "mean of all atoms": 0.04}, "gap_eV": {"r²SCAN+rVV10": 1.98, "HSE06-D3(BJ)": 2.44}, "band_edges_from_the_vacuum_eV": {"r²SCAN+rVV10": {"highest_filled": -5.37, "lowest_empty": -3.39}, "HSE06-D3(BJ)": {"highest_filled": -5.62, "lowest_empty": -3.18}}, "dipole_e_Å": 0.21}, {"state": "the arriving gas", "is": "a molecule of SiH₄", "lengths_Å": {"H163–H162": 2.42, "Si161–H162": 1.48, "Si161–H163": 1.48}, "stiff_vibrations_per_cm": [2237, 2242, 2243, 2244], "bonded_neighbours_Å": {"Si161": "H164 1.48, H163 1.48, H162 1.48, H165 1.48", "H162": "Si161 1.48", "H163": "Si161 1.48"}, "loewdin_charges_e": {"Si161": 0.56, "H162": -0.08, "H163": -0.08, "mean of all atoms": 0.05}, "homo_lumo_gap_eV": {"r²SCAN+rVV10": 8.81, "HSE06-D3(BJ)": 9.0}}, {"state": "the adsorbed complex", "is": "a minimum off the path, the lowest that was found with the gas whole, which may lie at another site", "energy_eV": -0.19, "lengths_Å": {"H163–H162": 2.42, "Si161–H162": 1.48, "Si161–H163": 1.48, "Si161–H156": 2.96, "Si161–H157": 2.99}, "stiff_vibrations_per_cm": [2156, 2167, 2215, 2231, 2236, 2240], "bonded_neighbours_Å": {"H156": "Si14 1.49", "H157": "Si15 1.49", "Si161": "H165 1.48, H163 1.48, H164 1.48, H162 1.48", "H162": "Si161 1.48", "H163": "Si161 1.48"}, "loewdin_charges_e": {"H156": -0.06, "H157": -0.06, "Si161": 0.53, "H162": -0.11, "H163": -0.07, "mean of all atoms": 0.04}, "gap_eV": {"r²SCAN+rVV10": 1.98, "HSE06-D3(BJ)": 2.43}, "dipole_e_Å": 0.21}, {"state": "the path's start", "is": "a minimum", "energy_eV": -0.14, "lengths_Å": {"Si161–Si11": 4.03, "Si161–H159": 3.03, "H163–H162": 2.42, "Si161–H162": 1.48, "Si161–H163": 1.48, "Si11–H159": 1.49}}, {"state": "the saddle", "is": "a saddle", "energy_eV": 2.2, "lengths_Å": {"Si161–Si11": 3.7, "Si161–H159": 2.83, "H163–H162": 1.15, "Si161–H162": 1.52, "Si161–H163": 1.65, "Si11–H159": 1.5}, "angles_deg": {"H162–Si161–Si11": 144, "H163–Si161–Si11": 173, "H159–Si11–Si161": 44, "H162–Si161–H159": 165, "H163–Si161–H159": 152, "Si11–H159–Si161": 114, "Si161–H162–H163": 75, "Si161–H163–H162": 63}, "imaginary_wavenumber_per_cm": 1052, "stiff_vibrations_per_cm": [1675, 2125, 2139, 2165, 2210, 2232], "bonded_neighbours_Å": {"Si11": "H159 1.50, Si27 2.35, Si12 2.41, Ge23 2.40", "H159": "Si11 1.50", "Si161": "H164 1.48, H165 1.48, H162 1.52, H163 1.65", "H162": "Si161 1.52", "H163": "Si161 1.65"}, "loewdin_charges_e": {"Si11": 0.17, "H159": -0.06, "Si161": 0.13, "H162": 0.08, "H163": 0.11, "mean of all atoms": 0.04}, "gap_eV": {"r²SCAN+rVV10": 1.97, "HSE06-D3(BJ)": 2.43}, "dipole_e_Å": 0.26}, {"state": "the path's end", "is": "a minimum", "energy_eV": -0.19, "lengths_Å": {"Si161–Si11": 2.34, "Si161–H159": 1.49, "H163–H162": 0.74, "Si161–H162": 3.69, "Si161–H163": 3.5, "Si11–H159": 3.15}, "stiff_vibrations_per_cm": [2159, 2195, 2207, 2215, 4403], "bonded_neighbours_Å": {"Si11": "Si161 2.34, Si27 2.35, Si12 2.41, Ge23 2.40", "H159": "Si161 1.49", "Si161": "H165 1.49, H164 1.49, H159 1.49, Si11 2.34", "H162": "H163 0.74", "H163": "H162 0.74"}, "loewdin_charges_e": {"Si11": 0.03, "H159": -0.07, "Si161": 0.4, "H162": 0.02, "H163": 0.04, "mean of all atoms": 0.04}, "gap_eV": {"r²SCAN+rVV10": 1.98, "HSE06-D3(BJ)": 2.43}, "dipole_e_Å": 0.21}, {"state": "the surface after the step", "is": "a minimum", "lengths_Å": {"Si161–Si11": 2.33, "Si161–H159": 1.49, "Si11–H159": 3.17}, "stiff_vibrations_per_cm": [2152, 2198, 2208, 2212], "bonded_neighbours_Å": {"Si11": "Si161 2.33, Si27 2.35, Si12 2.41, Ge23 2.40", "H159": "Si161 1.49", "Si161": "H165 1.49, H164 1.49, H159 1.49, Si11 2.33"}, "loewdin_charges_e": {"Si11": 0.03, "H159": -0.07, "Si161": 0.41, "mean of all atoms": 0.04}, "gap_eV": {"r²SCAN+rVV10": 1.98, "HSE06-D3(BJ)": 2.44}, "band_edges_from_the_vacuum_eV": {"r²SCAN+rVV10": {"highest_filled": -5.38, "lowest_empty": -3.39}, "HSE06-D3(BJ)": {"highest_filled": -5.63, "lowest_empty": -3.19}}, "dipole_e_Å": 0.2}, {"state": "the leaving gas", "is": "a molecule of H₂", "lengths_Å": {"H163–H162": 0.74}, "stiff_vibrations_per_cm": [4430], "bonded_neighbours_Å": {"H162": "H163 0.74", "H163": "H162 0.74"}, "loewdin_charges_e": {"H162": 0.04, "H163": 0.04, "mean of all atoms": 0.04}, "homo_lumo_gap_eV": {"r²SCAN+rVV10": 10.91, "HSE06-D3(BJ)": 11.49}}]}, "structures": {"about": "Positions in Å of the reacting groups and the atoms that hold them, with the vacuum along +z. The slab is periodic in its plane, so two bonded atoms may be printed a cell apart. The minima and saddles are r²SCAN+rVV10's.", "the path's start": "Si11 8.42 7.73 15.01; Si12 10.83 7.70 15.00; Ge23 7.78 5.76 13.81; Si27 7.80 9.62 13.76; H159 7.88 7.76 16.40; Si161 9.07 6.13 18.66; H162 9.65 5.71 17.36; H163 9.70 5.35 19.75; H164 9.32 7.58 18.87; H165 7.61 5.87 18.64", "the saddle": "Si11 8.42 7.73 15.01; Si12 10.83 7.70 15.00; Ge23 7.78 5.76 13.82; Si27 7.80 9.62 13.76; H159 7.87 7.80 16.40; Si161 9.16 6.09 18.25; H162 9.99 5.00 18.92; H163 9.42 5.52 19.77; H164 9.59 7.37 18.86; H165 7.75 5.81 18.59", "the path's end": "Si11 8.41 7.73 15.03; Si12 10.82 7.69 15.00; Ge23 7.78 5.77 13.80; Si27 7.81 9.61 13.75; H159 6.16 8.59 17.05; Si161 7.45 7.85 17.16; H162 10.14 5.47 17.98; H163 9.89 5.81 18.59; H164 8.33 8.58 18.10; H165 7.17 6.50 17.71"}, "notes_on_the_results": {"doubts": ["Another proposed path, which might be lower, came to nothing in DFT. It reacted in another way first."]}, "run_times": ["relaxations with the learned potential PET-MAD and D3(BJ) (160 atoms): 23 s on 8 vCPUs (AMD EPYC).", "search for the step's paths with the learned potential PET-MAD and D3(BJ) (165 atoms): 5,349 s on 16 vCPUs (AMD EPYC).", "r²SCAN+rVV10 relaxation in our DFT code, with the learned potential PET-MAD choosing the steps, 5 runs (160 to 165 atoms): 57 to 109 s each on 16 vCPUs (AMD EPYC, Intel Xeon).", "r²SCAN+rVV10 single point in our DFT code, with a search for lower electronic states, 8 runs (160 to 165 atoms): 137 to 258 s each on 16 vCPUs (AMD EPYC).", "r²SCAN+rVV10 relaxation of a molecule in our DFT code, with the learned potential PET-MAD choosing the steps, 2 runs (2 to 5 atoms): 13 to 19 s each on 8 vCPUs (AMD EPYC, Intel Xeon).", "r²SCAN+rVV10 single point of a molecule in our DFT code, with a search for lower electronic states, 2 runs (2 to 5 atoms): 19 to 20 s each on 8 vCPUs (AMD EPYC).", "r²SCAN+rVV10 search for saddles and their ends in our DFT code, with the learned potential PET-MAD choosing the steps (165 atoms): 3,233 s on 16 vCPUs (AMD EPYC).", "rev-vdW-DF2 single point of a molecule in our DFT code, with a search for lower electronic states, 2 runs (2 to 5 atoms): 10 to 11 s each on 8 vCPUs (AMD EPYC, Intel Xeon).", "RPBE single point of a molecule in our DFT code, with a search for lower electronic states, 2 runs (2 to 5 atoms): 5 to 6 s each on 8 vCPUs (AMD EPYC, Intel Xeon).", "HSE06-D3(BJ) single point of a molecule in our DFT code, with a search for lower electronic states, 2 runs (2 to 5 atoms): 13 to 15 s each on 8 vCPUs (AMD EPYC).", "ωB97M-V single point of a molecule in our DFT code, with a search for lower electronic states, 2 runs (2 to 5 atoms): 37 s each on 8 vCPUs (AMD EPYC, Intel Xeon).", "rev-vdW-DF2 single point in our DFT code, with a search for lower electronic states (160 atoms): 104 s on 16 vCPUs (AMD EPYC).", "RPBE single point in our DFT code, with a search for lower electronic states (160 atoms): 87 s on 16 vCPUs (AMD EPYC).", "HSE06-D3(BJ) single point in our DFT code, with a search for lower electronic states (160 atoms): 21 s on one H200.", "ωB97M-V single point in our DFT code, with a search for lower electronic states (160 atoms): 79 s on one H200.", "rev-vdW-DF2 single points on 4 structures in our DFT code, with a search for lower electronic states (165 atoms): 321 s on 16 vCPUs (AMD EPYC).", "RPBE single points on 4 structures in our DFT code, with a search for lower electronic states (165 atoms): 466 s on 16 vCPUs (Intel Xeon).", "HSE06-D3(BJ) single points on 4 structures in our DFT code, with a search for lower electronic states (165 atoms): 104 s on one H200.", "ωB97M-V single points on 4 structures in our DFT code, with a search for lower electronic states (165 atoms): 317 s on one H200.", "r²SCAN+rVV10 force constants by finite differences in our DFT code, 5 runs (160 to 165 atoms): 662 to 1,201 s each on 16 vCPUs (AMD EPYC).", "r²SCAN+rVV10 force constants by finite differences in our DFT code, 2 runs (2 to 5 atoms): 30 to 48 s each on 8 vCPUs (AMD EPYC, Intel Xeon).", "single points of a molecule or a capped cluster in HSE06-D3(BJ), ωB97M-V, r²SCAN+rVV10, in a triple-zeta basis, in our DFT code, 7 runs (2 to 19 atoms): 3 to 15 s each on 8 vCPUs (AMD EPYC, Intel Xeon).", "CCSD(T) of a molecule or a capped cluster in a triple-zeta basis, with MP2 in a quadruple-zeta one, in our DFT code, 3 runs (2 to 14 atoms): 4 to 45 s each on 8 vCPUs (AMD EPYC, Intel Xeon).", "CCSD(T) of a molecule or a capped cluster in a triple-zeta basis, with MP2 in a quadruple-zeta one, in our DFT code, 4 runs (17 to 19 atoms): 49 to 69 s each on 16 vCPUs (AMD EPYC)."]}